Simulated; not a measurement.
{"formula": "Li2UZrO6", "space_group": "R3", "property": "Bader charges", "method": {"name": "r²SCAN, with Bader's analysis of the density", "program": "our DFT code", "known_error": "In our tests on over 100 crystals, our DFT code's and VASP's mean charges of an element differed by 0.01 e in the median, and by about 0.3 e at most, in perchlorates, where our DFT code's match a calculation with all the electrons."}, "notes": ["A Bader charge is not an oxidation state: in a salt it's usually smaller, and in an alloy it also counts how the atoms share the space.", "Our own script averages the atoms' charges, and gives any maximum of the density on a bond between two like atoms of a non-metal or metalloid to those atoms.", "The values leave out spin–orbit coupling.", "The remaining notes are on the crystal's structure and ground state.", "Where empty 5f levels set the gap, that in r²SCAN can be far narrower than a hybrid functional's, and we haven't tested it against measurement.", "With spin–orbit coupling a gap in r²SCAN is usually too narrow, so it needn't be nearer the real one than the gap without."], "structure": {"cell": {"a": 5.314, "c": 14.478}, "sites": [["Li", "3a", 0, 0, 0], ["Li", "3a", 0, 0, 0.4938], ["U", "3a", 0, 0, 0.7151], ["Zr", "3a", 0, 0, 0.217], ["O", "9b", 0.0329, 0.3457, 0.7914], ["O", "9b", 0.0325, 0.6852, 0.2929]], "relaxed_in": "r²SCAN", "starting_structure": "a calculated one from the Alexandria database"}, "values": {"mean_charges_e": {"Li": 0.91, "U": 3.02, "Zr": 2.7, "O": -1.26}, "mean_basin_volumes_Å3": {"Li": 3.2, "U": 14.1, "Zr": 10.2, "O": 14.6}}, "ground_state": {"method": "r²SCAN", "program": "our DFT code", "energy_above_hull_meV_per_atom": 48, "magnetic_order": "none"}, "run_times": {"this_property": ["Our DFT code, r²SCAN single point with Bader charges (10 atoms, 7×7×7 k-mesh): 27 s on 4 vCPUs (Intel Xeon)."]}}